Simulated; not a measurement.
{"formula": "CoRu7", "space_group": "P-6m2", "property": "phonon-limited electrical resistivity", "method": {"name": "An attempt at harmonic phonons and their coupling to each spin's electrons by linear response in PBEsol, without spin–orbit coupling", "program": "dft", "known_error": "It leaves out magnons and disorder of the spins, and in our tests it gave 0.24 to 0.79 times the measured resistivities of seven magnets that are ordered at 300 K, and Fe's current a polarisation of 21%, against 77% measured in a film (arXiv:2412.20531)."}, "notes": ["It's in PBEsol since the DFT code's linear response in r²SCAN doesn't take magnets.", "The remaining notes are on the crystal's structure and ground state.", "r²SCAN puts the magnetic metals Cr, Fe and Co too low in energy beside many of their compounds, so one that has been made can seem unstable, most of all where that element is among its competing phases.", "r²SCAN can give a metal moments that are too large, or that the real one lacks, and can choose the wrong order."], "caution": "The crystal's structure or ground state is in some doubt; see the notes after the results.", "structure": {"cell": {"a": 5.368, "c": 4.224}, "sites": [["Co", "1a", 0, 0, 0], ["Ru", "1d", "1/3", "2/3", 0.5], ["Ru", "3j", 0.5001, 0.4999, 0], ["Ru", "3k", 0.838, 0.162, 0.5]], "relaxed_in": "r²SCAN", "starting_structure": "an ordered model of a disordered alloy, made by putting other elements into a structure from the Materials Project or the Crystallography Open Database and relaxing it with the learned potential PET-OMat"}, "values": {"resistivity_300K_microohm_cm": null}, "ground_state": {"method": "r²SCAN", "program": "dft", "energy_above_hull_meV_per_atom": 77, "magnetic_order": "antiferromagnetic"}, "notes_on_the_results": {"notes": ["No value is given. PBEsol loses its moments, so the response would be of another state than the ground state's. Either state may be the real one.", "The remaining notes are on the crystal's structure and ground state.", "A non-collinear magnetic order, of which none was calculated, is likely to be lower."]}, "run_times": {"this_property": ["PBEsol single point, 2 runs (16 atoms): 17 s (48 k-points, spin-polarised) and 57 s (432 k-points) on 4 vCPUs (AMD EPYC).", "PBEsol single point (16 atoms, 432 k-points, spin-polarised): 29 s on 16 vCPUs (AMD EPYC).", "PBEsol relaxation (16 atoms, 180 k-points, 6 steps): 18 s on 16 vCPUs (AMD EPYC).", "Together these used 17 vCPU-minutes."]}}